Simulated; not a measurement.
{"formula": "TiNiAs", "space_group": "P-62m", "property": "orbital make-up of the electronic states", "method": {"name": "r²SCAN, with Löwdin's projections of the states", "program": "our DFT code", "known_error": "In our tests on 61 crystals, our DFT code and VASP agreed within 0.05 eV on a centre and 1 point on a share nine times in ten, but another choice of orbitals often changes a share by 10 to 60% of itself, and typically moves a centre by 0.1 eV, or by 0.3 for an early metal's d and 0.7 for a metal's p."}, "notes": ["Our DFT code projects the states on free atoms' orbitals, made orthogonal by Löwdin's method, and our own script averages over energy, so counts and shares are approximate.", "A shell's centre is the mean energy of the middle 80% of its filled states, over all its element's atoms, and its marks are the means around their 10% and 90% points. Its count includes its share of the bonds, so a formally empty shell has one too.", "Energies are from the Fermi level, and states are counted down to −12 eV, or −17 for Ti 3d, As 4s and As 4p. A shell may have gaps between its marks, so its centre is a mean and needn't be a level. Weight in a distant band can pull a mark far out, and the centre too.", "Densities of states are of both spins, and are converged to about 5%, except beside narrow peaks and in dips. Those at the Fermi level are averaged over about 0.1 eV, so beside a steep edge they take in its tail.", "The rest of the states lies in shells that aren't named, such as most elements' outer s, or in no orbital, as between the atoms. Most metals' empty p shells aren't projected on, so their neighbours' counts and shares take in part of that weight.", "The remaining notes are on the crystal's structure and ground state.", "r²SCAN can give a metal moments that are too large, or that the real one lacks, and can choose the wrong order."], "caution": "The crystal's structure or ground state is in some doubt; see the notes after the results.", "structure": {"cell": {"a": 6.173, "c": 3.737}, "sites": [["Ti", "3f", 0.417, 0, 0], ["Ni", "3g", 0.7494, 0, 0.5], ["As", "1a", 0, 0, 0], ["As", "2d", "1/3", "2/3", 0.5]], "relaxed_in": "r²SCAN", "starting_structure": "a calculated one from the Open Quantum Materials Database"}, "values": {"filled_shells": {"Ti 3d": {"electrons_per_atom": 3.1, "centre_eV": -2.38, "lower_mark_eV": -6.4, "upper_mark_eV": -0.4}, "Ni 3d": {"electrons_per_atom": 8.9, "centre_eV": -2.45, "lower_mark_eV": -4.3, "upper_mark_eV": -1.1}, "As 4s": {"electrons_per_atom": 1.5, "centre_eV": -12.86, "lower_mark_eV": -13.6, "upper_mark_eV": -10.1}, "As 4p": {"electrons_per_atom": 3.9, "centre_eV": -5.14, "lower_mark_eV": -7.0, "upper_mark_eV": -2.5}}, "states_at_the_fermi_level_per_eV_per_atom": 0.17, "mean_states_per_eV_per_atom_in_ranges_from_the_fermi_level": {"−1.5 to 0 eV": 0.65, "−0.3 to 0 eV": 0.44, "0 to 0.3 eV": 0.54, "0 to 1.5 eV": 0.83}, "shares_at_the_fermi_level_percent": {"Ti 3d": 70, "Ni 3d": 20, "As 4p": 3, "As 4s": 1, "the rest": 7}, "states_at_the_fermi_level_per_eV_per_atom_of_its_element": {"Ti 3d": 0.36, "Ni 3d": 0.1, "As 4s": 0.003, "As 4p": 0.017}}, "ground_state": {"method": "r²SCAN", "program": "our DFT code", "energy_above_hull_meV_per_atom": 22, "magnetic_order": "antiferromagnetic"}, "notes_on_the_results": {"notes": ["Within 1.5 eV of the Fermi level the density of states, per eV and atom and averaged over about 0.1 eV, is highest (1.20) at +0.55 eV. It stays above half of that from +0.18 to +0.97 eV. Within 1.5 eV of the Fermi level it is lowest (0.15) at −0.05 eV.", "The remaining notes are on the crystal's structure and ground state.", "The crystal lies 22 meV per atom above another structure of this formula, one from the Materials Project in space group Pnma.", "The ground state's bands, in r²SCAN, touch or overlap only slightly, and that functional can close a real gap."]}, "run_times": {"this_property": ["Our DFT code, r²SCAN single point with density of states (18 atoms, 245 k-points, 1,296-point k-mesh for the density of states, spin-polarised): 84 s on 16 vCPUs (AMD EPYC)."]}}